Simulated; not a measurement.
{"formula": "HfZr2Fe", "space_group": "C2/m", "property": "magnetic ground state among collinear orders", "method": {"name": "r²SCAN", "program": "dft", "known_error": "On metals of V to Ni other than oxides and halides in our tests, it told rightly whether a magnet has a net moment or is an antiferromagnet in 82 of 96, made strong magnets' net moments 14% too large on average, and gave moments to 13 of 22 that have no magnetic order. Its competing phases and elements may have used any of our builds. Put on one zero, their energies agreed within 0.13 meV per atom in nine of ten, but about one magnetic run in fifty ended in another state."}, "notes": ["The moments are spins alone, and a site's is that within a sphere whose radius is about 0.4 of its atom's shortest bond.", "A label such as Zr1 counts that element's sites, in the structure's order.", "The values with spin–orbit coupling rest on a further run, with no atom moved and the spins started along c. All the others leave it out.", "r²SCAN puts the magnetic metals Cr, Fe and Co too low in energy beside many of their compounds, so one that has been made can seem unstable, most of all where that element is among its competing phases.", "Plain r²SCAN's moments in the antiferromagnetic metals that we tested were about right where the measured ones are large, but 1 to 2 μB too high where those are about 2 μB or less. Plain r²SCAN also gives moments, small or large, to many metals that have no magnetic order."], "caution": "Some of these results are doubtful; see the notes after them.", "values": {"magnetic_order": "antiferromagnetic", "kind_of_order_is_decided_in_this_method": true, "net_moment_μB_per_formula_unit": 0.0, "site_moments_μB": {"Zr1": [0.13, -0.13], "Zr2": [0.22, -0.22], "Fe": [1.63, -1.63]}, "with_spin_orbit": {"sizes_of_spin_moments_μB": {"Zr": 0.17, "Fe": 1.62}}, "without_it_on_the_same_k_points": {"sizes_of_spin_moments_μB": {"Zr": 0.17, "Fe": 1.63}}, "list_of_orders": [{"order": "parallel spins", "energy_meV_per_magnetic_atom": 0}, {"order": "spins opposed in none of the Fe–Fe pairs at 3.27 Å, all at 4.76 Å and all at 5.68 Å", "energy_meV_per_magnetic_atom": 1.2}, {"order": "the ground state's order (spins opposed in none of the Fe–Fe pairs at 3.27 Å, half at 4.76 Å and all at 5.68 Å)", "energy_meV_per_magnetic_atom": 5.8}, {"order": "spins opposed in none of the Fe–Fe pairs at 3.27 Å, none at 4.76 Å and all at 5.68 Å", "energy_meV_per_magnetic_atom": 8.8}, {"order": "spins opposed in all of the Fe–Fe pairs at 3.27 Å, half at 4.76 Å and half at 5.68 Å", "energy_meV_per_magnetic_atom": 75}]}, "structure": {"cell": {"a": 10.938, "b": 3.274, "c": 8.886, "beta": 91.83}, "sites": [["Hf", "4i", 0.0726, 0, 0.2587], ["Zr", "4i", 0.3614, 0, 0.4369], ["Zr", "4i", 0.3676, 0, 0.0529], ["Fe", "4i", 0.2366, 0, 0.7628]], "relaxed_in": "r²SCAN", "starting_structure": "a calculated one from the Alexandria database"}, "ground_state": {"method": "r²SCAN", "program": "dft", "energy_above_hull_meV_per_atom": 111}, "notes_on_the_results": {"notes": ["By their coarse meshes of k-points, the list's energies can be several meV off.", "The crystal's relaxation began in space group Cmcm with 8 atoms in the primitive cell, and didn't keep that symmetry.", "Spins are parallel out to 3.27 Å, and opposed in all of the Fe–Fe pairs at 4.52 Å and in none at 4.97 Å.", "This is the lowest state found from 18 collinear starts. The list's distances and energies, per Fe, are from rougher runs with fewer k-points, on the structure relaxed from parallel spins. With the two compared states relaxed and with the full k-points, this state lies 15.9 meV per Fe below parallel spins. The list leaves out further states, from +14.2 up.", "This order ends lower than in the list, after a relaxation that strains the crystal by up to 1.7% and shifts atoms by up to 0.12 Å."]}}